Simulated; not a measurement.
{"formula": "Ba6BiB3S12", "space_group": "P2_1/c", "property": "relaxed structure and ground state", "method": {"name": "PBE+D3", "program": "dft", "in_general": "The crystal is relaxed with density functional theory in a plane-wave PAW code, using PBE+D3, with spin. That is PBE, a GGA functional, with the D3(BJ) correction for dispersion forces. DFT starts from a learned potential's guess (PET-MAD or PET-OMat) where that lies near the starting structure, and from the starting structure too where the guess goes far. A few collinear magnetic orders are tried wherever a moment survives, and the relaxation keeps the starting symmetry unless such an order lowers it. All this is at 0 K, for perfectly ordered crystals, without zero-point energy, spin–orbit coupling or a Hubbard U.", "caveats": ["Spin–orbit coupling, which is left out, may narrow this gap. In our tests on 266 insulators with bismuth, pooled over methods from PBE and r²SCAN to hybrids and G₀W₀, it took 0.45 eV off the gap in the median, and up to 1.7."]}, "structure": {"cell": {"a": 12.835, "b": 21.024, "c": 8.294, "beta": 101.5}, "sites": [["Ba", "4e", 0.0119, 0.1579, 0.3687], ["Ba", "4e", 0.1079, 0.6326, 0.6608], ["Ba", "4e", 0.2638, 0.0824, 0.0653], ["Ba", "4e", 0.2698, 0.0125, 0.5536], ["Ba", "4e", 0.3678, 0.6381, 0.408], ["Ba", "4e", 0.485, 0.6663, 0.9726], ["Bi", "4e", 0.2607, 0.243, 0.7414], ["B", "4e", 0.0575, 0.0062, 0.77], ["B", "4e", 0.2362, 0.7201, 0.0305], ["B", "4e", 0.4711, 0.5319, 0.734], ["S", "4e", 0.0789, 0.0186, 0.2414], ["S", "4e", 0.0942, 0.0858, 0.7109], ["S", "4e", 0.1108, 0.2052, 0.0214], ["S", "4e", 0.1323, 0.7379, 0.3942], ["S", "4e", 0.166, 0.5478, 0.3513], ["S", "4e", 0.2282, 0.634, 0.0352], ["S", "4e", 0.2633, 0.1532, 0.425], ["S", "4e", 0.336, 0.5575, 0.734], ["S", "4e", 0.3473, 0.7406, 0.6633], ["S", "4e", 0.4089, 0.206, 0.11], ["S", "4e", 0.4339, 0.0893, 0.816], ["S", "4e", 0.4945, 0.5497, 0.2071]], "relaxed_in": "PBE+D3", "starting_structure": "a measured one from the Crystallography Open Database", "before_relaxation": {"space_group": "P2_1/c", "cell": {"a": 12.946, "b": 21.17, "c": 8.421, "beta": 101.69}, "sites": [["Ba", "4e", 0.0121, 0.1581, 0.3697], ["Ba", "4e", 0.1096, 0.6322, 0.659], ["Ba", "4e", 0.2637, 0.0824, 0.0614], ["Ba", "4e", 0.2684, 0.012, 0.5496], ["Ba", "4e", 0.369, 0.6377, 0.4052], ["Ba", "4e", 0.4862, 0.6665, 0.9697], ["Bi", "4e", 0.26, 0.247, 0.738], ["B", "4e", 0.057, 0.0057, 0.7698], ["B", "4e", 0.2371, 0.7207, 0.0279], ["B", "4e", 0.472, 0.5306, 0.7349], ["S", "4e", 0.0785, 0.0187, 0.2383], ["S", "4e", 0.0923, 0.0848, 0.7096], ["S", "4e", 0.1096, 0.2049, 0.0266], ["S", "4e", 0.135, 0.7372, 0.3934], ["S", "4e", 0.1645, 0.5486, 0.3459], ["S", "4e", 0.2303, 0.6353, 0.0316], ["S", "4e", 0.2629, 0.1525, 0.4189], ["S", "4e", 0.3371, 0.5563, 0.7297], ["S", "4e", 0.3468, 0.74, 0.659], ["S", "4e", 0.4086, 0.206, 0.1158], ["S", "4e", 0.4334, 0.0874, 0.8146], ["S", "4e", 0.4934, 0.5497, 0.2036]]}}, "values": {"volume_Å3_per_atom": 24.92, "density_g_per_cm3": 4.39, "formation_energy_eV_per_atom": -1.5, "band_gap_eV": 2.48, "least_direct_gap_eV": 2.48, "magnetic_order": "none"}, "measured": ["The calculation began from the structure of COD 4342933 (Li et al., Inorganic Chemistry, 2015, doi:10.1021/acs.inorgchem.5b00189)."], "notes_on_the_results": {"notes": ["Relaxed Ba₆BiB₃S₁₂: space group P2_1/c, 88 atoms in the primitive cell, 24.92 Å³ per atom, 4.39 g/cm³", "Neighbours: Ba1 has 9 S at 3.07 to 3.68 Å. Ba2 has 9 S (8 at 3.15 to 3.33 and 1 at 3.82 Å) [1 more S at 4.41 Å]. Ba3 and Ba6 have 9 S at 3.12 to 3.56 Å. Ba4 has 8 S at 3.12 to 3.29 Å. Ba5 has 9 S at 3.07 to 3.66 Å. Bi has 6 S (3 at 2.60 to 2.66 and 3 at 3.24 to 3.39 Å) [BiS₃ trigonal pyramid; 2 more S at 3.90 to 3.92 Å]. B1, B2 and B3 have 3 S at 1.80 to 1.83 Å. S1, S2, S11 and S12 have 1 B at 1.81 to 1.83 Å and 4 Ba at 3.12 to 3.37 Å. S3, S7 and S10 have 2 Bi (1 at 2.60 to 2.66 and 1 at 3.24 to 3.39 Å) and 4 Ba at 3.14 to 3.56 Å. S4, S5, S6 and S8 have 1 B at 1.80 to 1.82 Å and 5 Ba at 3.07 to 3.68 Å. S9 has 1 B at 1.82 Å and 5 Ba (4 at 3.07 to 3.25 and 1 at 3.82 Å). The shortest Ba–B distance is 3.43 Å and Ba–Bi 3.96 Å.", "DFT ends in this structure both from the starting structure and from a learned potential's guess.", "Formation energy: −1.500 eV per atom, from bcc Ba (space group Im-3m), rhombohedral Bi (space group R-3m), α-rhombohedral B (space group R-3m) and orthorhombic S₈ (space group Fddd).", "Magnetism: no moments survive from a start with parallel spins.", "Band gap (PBE+D3): 2.48 eV, direct, at a point near k = (0.06, 0.03, −0.14). Spin–orbit coupling, which is left out, may narrow this gap. In our tests on 266 insulators with bismuth, pooled over methods from PBE and r²SCAN to hybrids and G₀W₀, it took 0.45 eV off the gap in the median, and up to 1.7. Here k is in the reciprocal axes of the conventional cell."]}, "run_times": {"this_calculation": ["The learned potential PET-MAD, first guess at the structure, which DFT may not use (88 atoms): 37 s on 4 vCPUs (AMD EPYC).", "PBE+D3 single point, 3 runs (88 atoms): from 40 s (6 k-points, spin-polarised) to 1.7 min (24 k-points) on 16 vCPUs, summing to 3.5 min.", "PBE+D3 relaxation, 2 runs (88 atoms): 32 s (4 k-points, 6 steps) and 53 s (6 k-points, 8 steps) on 16 vCPUs (Intel Xeon).", "PBE+D3 single point with band energies, 4 runs (88 atoms, 6 k-points): from 80 s (bands at 34 k-points) to 2.0 min (bands at 32 k-points) on 16 vCPUs, summing to 6.6 min.", "s-dftd3, D3 dispersion energies at several volumes (88 atoms): 2 s on 4 vCPUs (AMD EPYC).", "Together these used 3.1 vCPU-hours."]}}